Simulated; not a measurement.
{"formula": "CaMgGe", "space_group": "Pnma", "property": "point defect", "of": {"defect": "Tm on Ca's site"}, "method": {"name": "HSE06 supercell at one k-point, with the atoms held where r²SCAN left them after a search in PBEsol, and corrected for its size, with the 4f electrons of Tm held in the core, as many as Tm³⁺ has", "program": "VASP 6.6.1, with our DFT code for the band gap and the permittivities, and pydefect 0.10.1 for the correction", "known_error": "This sort of defect wasn't checked systematically, but donors' levels deeper than 0.1 eV were 0.3 eV from measured ones on average, and anion vacancies' 0.5 eV; any level at which the 4f shell of Tm gains or loses an electron is missing, and so is any charge that needs one."}, "notes": ["Charges from +1 to −1 were calculated, in a supercell of 48 atoms whose images lie 11.2 Å apart. There, at one mean-value k-point, away from Γ, VASP relaxed eight defect structures with PBEsol, and then, with r²SCAN, the best at each charge that the defect held. A relaxation stops, often at its first step in the second functional, once it is predicted to gain under 4 meV more in the first or 8 meV in the second, and that gain is counted. One that runs out of steps may have up to 50 meV left. The size correction (after Kumagai and Oba) uses a static permittivity of 24 to 28 by axis, from our DFT code's perturbation theory with r²SCAN. That functional gives this crystal a direct gap of only 0.28 eV, so the permittivity is a rough one, from a coarse k-mesh that avoids the points of high symmetry.", "Only the nearest neighbours are listed, so longer bonds may be left out.", "A shallow level's depth isn't the hybrid's own, since the model takes its mass and permittivity from the study in r²SCAN."], "caution": "Some of these results are doubtful; see the notes after them.", "structure": {"cell": {"a": 7.5, "b": 4.439, "c": 8.33}, "sites": [["Ca", "4c", 0.0197, 0.25, 0.1805], ["Mg", "4c", 0.1428, 0.25, 0.5634], ["Ge", "4c", 0.2691, 0.25, 0.8856]], "relaxed_in": "r²SCAN", "starting_structure": "a calculated one from the Materials Project"}, "values": {"host_band_gap_eV": 0.29, "stable_charges": [1, 0], "further_charges_may_be_stable": true, "transition_levels": [{"charges": "+1/0", "above_valence_band_eV": 0.28, "below_conduction_band_eV": 0.01, "kind": "shallow donor"}]}, "ground_state": {"method": "r²SCAN", "program": "our DFT code", "energy_above_hull_meV_per_atom": 0, "magnetic_order": "none"}, "notes_on_the_results": {"notes": ["VASP then ran HSE06 on two of the defect's structures and on the perfect cell, with the atoms held. Those are the states that were stable in r²SCAN or might become so, and the hybrid hasn't tested any other charge. The valence-band top is the perfect cell's highest level, moved by r²SCAN's step from its k-point to the true top, and the gap of 0.3 eV is HSE06's by our DFT code.", "As the Fermi level rises through the gap, the defect's charge goes from +1 to 0. (+1/0) is shallow: no deeper state of its electron was found, and a hydrogen-like model with a calculated band mass of 0.6 free-electron masses binds it by roughly 0.012 eV. No negative state was found to be stable in the gap.", "Counting from the valence-band top, the study from r²SCAN's energies, in the same gap, has (+1/0) shallow, about 0.012 eV from the conduction-band bottom by a hydrogen-like model.", "At a charge of +1, it has 5 Ge at 2.95 to 3.15 Å, 6 Mg at 3.33 to 3.51 Å and 2 Ca at 3.73 to 3.77 Å, where Ca had 5 Ge at 3.09 to 3.22 Å, 6 Mg at 3.31 to 3.50 Å and 2 Ca at 3.75 Å.", "The 4f electrons of Tm are held in the core, so any band edge, level or trapping that they would bring is left out. At a charge of −1 the extra electrons spread widely from each of the search's usual starting structures that settled in PBEsol, whose conduction band lies too low. So four distorted starting structures were relaxed again at a k-point where that band lies 0.24 eV higher. None gave a settled structure with those electrons localised in the gap. A DX centre isn't ruled out.", "The remaining notes are on the crystal's structure and ground state.", "Learned potentials relaxed some other structures of this formula and put them higher, and DFT didn't calculate them, so one may still be lower.", "In r²SCAN, a gap as narrow as this crystal's is often half the real one, or less."]}, "run_times": {"this_property": ["Our DFT code, r²SCAN single point (12 atoms, 45 k-points): 7 s on 4 vCPUs (AMD EPYC).", "Our DFT code, HSE06 single point with band energies, 2 runs (12 atoms, 54 k-points, bands at 4 k-points): 96 s to 2.0 min each on 16 vCPUs (AMD EPYC).", "Our DFT code, r²SCAN single point with band energies (12 atoms, 72 k-points, bands at 4 k-points): 12 s on 4 vCPUs (AMD EPYC).", "Our DFT code, r²SCAN DFPT permittivity and Born charges with their ground state (12 atoms, 45 k-points): 3.3 min on 16 vCPUs (AMD EPYC).", "Our DFT code, r²SCAN DFPT Γ-point phonons with their ground state (12 atoms, 45 k-points): 9.2 min on 16 vCPUs (AMD EPYC).", "pydefect, finite-size charge corrections, 8 runs: 2 to 3 s each on 4 vCPUs, summing to 17 s.", "Its runs, timed or not, include those on the perfect crystal, and the semilocal search for the defect's structures."]}}